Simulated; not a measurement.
{"formula": "K5IrO6", "space_group": "C2/m", "property": "electric field gradients and quadrupole couplings", "method": {"name": "r²SCAN", "program": "dft", "known_error": "These runs use the DFT code's usual PAW data, as the ground state did."}, "notes": ["The gradients are for atoms at rest. Vzz is the tensor's principal value of largest size. A coupling is the size of eQVzz/h, for the isotope's tabulated quadrupole moment Q (Stone, IAEA, INDC(NDS)-0833, 2021). A site's number counts its element's sites in the structure's order.", "Spin–orbit coupling is left out, which can move the gradients at and beside Ir. In our tests it moved some heavy elements' by next to nothing, and Bi's in Bi₂Se₃ by over half.", "The gradient at Ir depends on how its open d shell is filled, which spin–orbit coupling, left out here, can change. In our tests on four salts of Fe with nearly degenerate d orbitals, the splittings were mostly 1.6 to 3 times too large.", "The remaining notes are on the crystal's structure and ground state.", "The magnetic orders were compared without spin–orbit coupling, which is strong on Ir, and can change which is lowest.", "r²SCAN can choose the wrong magnetic order, or give one to a crystal that really has none."], "caution": "Some of these results are doubtful; see the notes after them.", "values": {"sites": {"K1": {"Vzz_1e21_V_per_m2": -7.19, "asymmetry": 0.56, "isotope": "39K", "quadrupole_coupling_size_MHz": 10.5, "highest_NQR_line_MHz": 5.51}, "K2": {"Vzz_1e21_V_per_m2": -3.67, "asymmetry": 0.43, "isotope": "39K", "quadrupole_coupling_size_MHz": 5.35, "highest_NQR_line_MHz": 2.76}, "K3": {"Vzz_1e21_V_per_m2": 4.07, "asymmetry": 0.17, "isotope": "39K", "quadrupole_coupling_size_MHz": 5.94, "highest_NQR_line_MHz": 2.98}, "Ir": {"Vzz_1e21_V_per_m2": -21.3, "asymmetry": 0.17, "Vzz_axis": "towards a neighbouring O", "isotope": "191Ir", "quadrupole_coupling_size_MHz": 420, "highest_NQR_line_MHz": 211}, "O1": {"Vzz_1e21_V_per_m2": -6.8, "asymmetry": 0.91, "isotope": "17O", "quadrupole_coupling_size_MHz": 4.21, "highest_NQR_line_MHz": 1.13}, "O2": {"Vzz_1e21_V_per_m2": 9.11, "asymmetry": 0.01, "isotope": "17O", "quadrupole_coupling_size_MHz": 5.64, "highest_NQR_line_MHz": 1.69}}}, "structure": {"cell": {"a": 6.342, "b": 10.876, "c": 6.154, "beta": 110.34}, "sites": [["K", "2a", 0, 0, 0], ["K", "4g", 0, 0.3312, 0], ["K", "4h", 0, 0.166, 0.5], ["Ir", "2d", 0, 0.5, 0.5], ["O", "4i", 0.3185, 0, 0.6897], ["O", "8j", 0.1892, 0.3743, 0.695]], "relaxed_in": "r²SCAN", "starting_structure": "a calculated one from the Alexandria database"}, "ground_state": {"method": "r²SCAN", "program": "dft", "energy_above_hull_meV_per_atom": 0, "magnetic_order": "antiferromagnetic"}, "notes_on_the_results": {"notes": ["By Löwdin's projections in the DFT code, Ir's d orbitals hold 6.47 electrons, and dxy + dx²−y² − (dxz + dyz)/2 − dz² is −0.30, with z along the axis of Vzz. These counts move charge from anions to cations, so they compare only between sites with like neighbours, and to about 0.03 electron. A positive imbalance makes Vzz more positive, but uneven p orbitals, which aren't counted, often outweigh it.", "The gradient at Ir is less sure than the known error says.", "The gradients are those of the magnetic state, whose order, uneven filling of the orbitals or slight distortion can give a site a gradient or an asymmetry that the structure's symmetry forbids. Where it makes a site's atoms differ, the largest is given. Vzz runs from +7.20 to +9.11 at O2. An NQR line leaves out the hyperfine field of that order, which would split it.", "Where the asymmetry is near 1, Vzz's sign and axis say little.", "The remaining notes are on the crystal's structure and ground state.", "In its magnetic order, a distortion strains the crystal by up to 0.4% and shifts atoms by up to 0.05 Å, which is averaged out in the structure that is given.", "Without a U, the gap in r²SCAN of a compound with moments on an open d shell can be several times too narrow.", "We don't give the band gap with spin–orbit coupling, which is in doubt."]}, "run_times": {"this_property": ["r²SCAN single point with electric field gradients (24 atoms, 108 k-points, spin-polarised): 36 s on 16 vCPUs (Intel Xeon).", "r²SCAN single point (24 atoms, 108 k-points, spin-polarised): 41 s on 16 vCPUs (AMD EPYC).", "Together these used 21 vCPU-minutes."]}}